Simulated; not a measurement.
{"formula": "Zr(SeO3)2", "space_group": "P2_1/c", "property": "dielectric response", "method": {"name": "r²SCAN perturbation theory, at 0 K", "program": "dft", "known_error": "In our tests against measurements, in r²SCAN, electronic permittivities under 5, in transition metals' compounds, were typically 10% off (4 crystals), and static ones under 20 were 4% off (85, mostly measured at room temperature)."}, "notes": ["The indices and the reflectance, at normal incidence, hold well below the gap and above the vibrations, and the polarisability is by Clausius and Mossotti's relation. A single permittivity is a mean over directions, and the single index and the reflectance follow from the mean electronic permittivity. The principal indices are listed lowest first, and the birefringence is their spread.", "Tensors have x along a and y in the plane of a and b, and a Born tensor is that of the atom at its site's listed position, with a row for each direction of the field. An element's sites are numbered in the structure's order.", "The listed frequencies are harmonic, at Γ and transverse, with each degenerate set given once. Stability away from Γ wasn't calculated.", "The remaining notes are on the crystal's structure and ground state.", "The gap in r²SCAN is typically 20 to 30% too narrow, by our tests."], "structure": {"cell": {"a": 5.002, "b": 8.705, "c": 7.029, "beta": 110.5}, "sites": [["Zr", "2a", 0, 0, 0], ["Se", "4e", 0.349, 0.1318, 0.662], ["O", "4e", 0.108, 0.0411, 0.7421], ["O", "4e", 0.2375, 0.1832, 0.156], ["O", "4e", 0.3604, 0.641, 0.6215]], "relaxed_in": "r²SCAN", "starting_structure": "a guess, made by putting other elements into another crystal's structure, and relaxing or resizing it with learned potentials"}, "values": {"static_permittivity": 13.7, "electronic_permittivity": 3.5, "ionic_permittivity": 10.2, "refractive_index": 1.87, "principal_refractive_indices": [1.764, 1.911, 1.933], "birefringence": 0.168, "reflectance_below_the_gap": 0.092, "electronic_polarisability_Å3_per_formula_unit": 15.6, "static_permittivity_tensor": [[13.5, 0, 2.0], [0, 17.0, 0], [2.0, 0, 10.6]], "electronic_permittivity_tensor": [[3.62, 0, 0.24], [0, 3.65, 0], [0.24, 0, 3.23]], "born_charges_e": [{"site": "Zr", "mean": 6.24, "tensor": [[6.67, -0.57, -0.23], [1.22, 6.33, 0.07], [1.02, 0.1, 5.72]]}, {"site": "Se", "mean": 3.21, "tensor": [[3.45, 0.15, 0.8], [-0.03, 3.59, -0.83], [0.32, -1.0, 2.58]]}, {"site": "O1", "mean": -2.04, "tensor": [[-2.72, -0.67, 1.42], [-1.3, -1.42, 0.92], [0.87, 0.31, -1.98]]}, {"site": "O2", "mean": -2.24, "tensor": [[-1.37, -0.93, -0.29], [-1.35, -3.98, -0.77], [-0.63, -1.54, -1.37]]}, {"site": "O3", "mean": -2.05, "tensor": [[-2.7, -0.82, -1.82], [-0.77, -1.36, -0.73], [-1.07, -0.42, -2.08]]}], "infrared_active_frequencies_cm-1": [28, 79, 80, 106, 135, 154, 159, 184, 204, 213, 237, 268, 271, 315, 317, 341, 352, 377, 384, 482, 483, 668, 680, 696, 713, 870, 874], "permittivity_that_each_adds": [1.47, 0.81, 0.43, 0.15, 0.27, 0.49, 0.06, 0.87, 0.42, 0.05, 0.17, 0.96, 0.76, 0.91, 0.27, 0.19, 0.0, 0.05, 0.03, 0.07, 0.17, 0.63, 0.63, 0.07, 0.2, 0.01, 0.05], "other_optical_frequencies_cm-1": [52, 52, 93, 102, 133, 148, 159, 186, 253, 278, 288, 315, 349, 374, 388, 389, 461, 492, 708, 713, 719, 891, 914, 929], "highest_polar_longitudinal_frequency_cm-1": 914}, "ground_state": {"method": "r²SCAN", "program": "dft", "energy_above_hull_meV_per_atom": 0, "magnetic_order": "none"}, "notes_on_the_results": {"notes": ["Of the 10.2 that the ions add to the mean permittivity, 1.47 comes from the vibration at 28 cm⁻¹ (kinetic energy 44% O, 32% Zr and 24% Se), 0.96 from that at 268 cm⁻¹ (74% O and 21% Zr) and 0.91 from that at 315 cm⁻¹ (43% Zr, 43% O and 14% Se). The polar vibrations' mean frequency, weighted by what each adds and taken over inverse squares, is 68 cm⁻¹.", "The lowest optical vibration's kinetic energy is 44% O, 32% Zr and 24% Se, and the highest one's 94% O.", "The structure's symmetry forbids piezoelectricity."]}, "run_times": {"this_property": ["r²SCAN DFPT Γ-point phonons, permittivity and Born charges with their ground state (18 atoms, 40 k-points, further k-points of its own for the field's response): 29 s on 16 vCPUs (AMD EPYC)."]}}